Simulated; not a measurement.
{"formula": "CuPdO2", "space_group": "Pmmm", "property": "Bader charges", "method": {"name": "r²SCAN+U (U = 3 eV on Cu), with Bader's analysis of the density", "program": "our DFT code", "known_error": "In our tests on over 100 crystals, our DFT code's and VASP's mean charges of an element differed by 0.01 e in the median, and by about 0.3 e at most, in perchlorates, where our DFT code's match a calculation with all the electrons."}, "notes": ["A Bader charge is not an oxidation state: in a salt it's usually smaller, and in an alloy it also counts how the atoms share the space.", "Our own script averages the atoms' charges, and gives any maximum of the density on a bond between two like atoms of a non-metal or metalloid to those atoms.", "Electrons between the atoms, as in an electride, count as an atom's unless the density has a maximum there.", "The remaining notes are on the crystal's structure and ground state.", "r²SCAN+U can choose the wrong magnetic order, or give one to a crystal that really has none."], "caution": "The crystal's structure or ground state is in some doubt; see the notes after the results.", "values": {"mean_charges_e": {"Cu": 1.09, "Pd": 0.9, "O": -0.99}, "mean_basin_volumes_Å3": {"Cu": 11.0, "Pd": 14.9, "O": 10.5}}, "structure": {"cell": {"a": 2.956, "b": 3.015, "c": 5.253}, "sites": [["Cu", "1a", 0, 0, 0], ["Pd", "1h", 0.5, 0.5, 0.5], ["O", "2s", 0.5, 0, 0.2409]], "relaxed_in": "r²SCAN+U (U = 3 eV on Cu)", "starting_structure": "a calculated one from the Open Quantum Materials Database"}, "ground_state": {"method": "r²SCAN+U", "program": "our DFT code", "energy_above_hull_meV_per_atom": 60, "magnetic_order": "antiferromagnetic"}, "notes_on_the_results": {"notes": ["The remaining notes are on the crystal's structure and ground state.", "The crystal lies 60 meV per atom above another structure of this formula, one from the Materials Project in space group Pmna.", "The crystal comes out as a metal with its U, which suits insulators: a U favours moments, and an order of charges or orbitals that would open a gap can be missed."]}, "run_times": {"this_property": ["Our DFT code, r²SCAN+U single point with Bader charges (8 atoms, 2,304 k-points, spin-polarised): 46 s on 16 vCPUs (Intel Xeon)."]}}